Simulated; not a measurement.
{"formula": "Fe2AgAl3", "space_group": "P4/mmm", "property": "magnetic ground state among collinear orders", "method": {"name": "r²SCAN", "program": "dft", "known_error": "On metals of V to Ni other than oxides and halides in our tests, it told rightly whether a magnet has a net moment or is an antiferromagnet in 82 of 96, made strong magnets' net moments 14% too large on average, and gave moments to 13 of 22 that have no magnetic order. Its competing phases and elements may have used any of our builds. Put on one zero, their energies agreed within 0.13 meV per atom in nine of ten, but about one magnetic run in fifty ended in another state."}, "notes": ["The moments are spins alone, and a site's is that within a sphere whose radius is about 0.4 of its atom's shortest bond.", "r²SCAN puts the magnetic metals Cr, Fe and Co too low in energy beside many of their compounds, so one that has been made can seem unstable, most of all where that element is among its competing phases.", "Plain r²SCAN's moments in the antiferromagnetic metals that we tested were about right where the measured ones are large, but 1 to 2 μB too high where those are about 2 μB or less. Plain r²SCAN also gives moments, small or large, to many metals that have no magnetic order."], "caution": "Some of these results are doubtful; see the notes after them.", "structure": {"cell": {"a": 2.941, "c": 9.306}, "sites": [["Fe", "2g", 0, 0, 0.3427], ["Ag", "1a", 0, 0, 0], ["Al", "1d", 0.5, 0.5, 0.5], ["Al", "2h", 0.5, 0.5, 0.203]], "relaxed_in": "r²SCAN", "starting_structure": "a calculated one from the Alexandria database"}, "values": {"magnetic_order": "antiferromagnetic", "kind_of_order_is_decided_in_this_method": true, "net_moment_μB_per_formula_unit": 0.0, "site_moments_μB": {"Fe": [1.65, -1.65]}, "list_of_orders": [{"order": "the ground state's order (spins opposed in 4/5 of the Fe–Fe pairs at 2.94 Å and none at 6.38 Å)", "energy_meV_per_magnetic_atom": -154}, {"order": "spins opposed in all of the Fe–Fe pairs at 2.94 Å and all at 6.38 Å", "energy_meV_per_magnetic_atom": -122}, {"order": "spins opposed in 4/5 of the Fe–Fe pairs at 2.94 Å and all at 6.38 Å", "energy_meV_per_magnetic_atom": -111}, {"order": "spins opposed in 2/5 of the Fe–Fe pairs at 2.94 Å and all at 6.38 Å", "energy_meV_per_magnetic_atom": -62}, {"order": "parallel spins", "energy_meV_per_magnetic_atom": 0}]}, "ground_state": {"method": "r²SCAN", "program": "dft", "energy_above_hull_meV_per_atom": 66}, "notes_on_the_results": {"notes": ["By their coarse meshes of k-points, the list's energies can be several meV off.", "Spins are opposed in 4/5 of the Fe–Fe pairs at 2.94 Å and in half at 4.15 Å. The spins form alternating (110) layers, 2.1 Å apart.", "This is the lowest state found from 26 collinear starts. The list's distances and energies, per Fe, are from rougher runs with fewer k-points, on one structure close to the final one. With the two compared states relaxed and with the full k-points, this state lies 81 meV per Fe below parallel spins. The list leaves out further states, from −34 up."]}}